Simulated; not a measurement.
{"formula": "Na2CrO4·4H2O", "space_group": "P2_1/c", "property": "relaxed structure and formation energy", "method": {"name": "r²SCAN", "program": "dft", "known_error": "On oxides and halides in our tests, it missed measured formation enthalpies by 0.07 eV per atom and volumes by 1% on average. Its competing phases and elements may have used any of our builds. Put on one zero, their energies agreed within 0.13 meV per atom in nine of ten, but about one magnetic run in fifty ended in another state."}, "notes": ["A learned potential took the relaxation's first steps, and DFT finished it. No distortion of lower symmetry was looked for, except any that an order of spins or orbitals brings, so the crystal may be unstable against one.", "The hull is built from a list of measured and predicted phases of these elements, in the same method. Most of those were relaxed by a learned potential and then loosely by DFT, which in a few left the potential's cell as it was.", "In our tests the cohesive energies of 22 transition metals missed by 0.4 eV per atom on average, and a compound carries its elements' errors in proportion.", "The formation energy leaves out zero-point energy, which matters with so much hydrogen.", "A label such as Na1 counts that element's sites, in the structure's order.", "The formation energy is relative to bcc Na, antiferromagnetic bcc Cr, O₂ molecules and H₂ molecules.", "Our list of phases has no other structure of this formula, so none was compared.", "In a chromate or an alkali metal's vanadate, the gap in r²SCAN can be too wide, as four were by 15 to 23% in our tests."], "structure": {"cell": {"a": 6.145, "b": 11.049, "c": 12.09, "beta": 104.83}, "sites": [["Na", "4e", 0.0218, 0.1777, 0.389], ["Na", "4e", 0.2509, 0.0731, 0.0028], ["Cr", "4e", 0.2367, 0.6017, 0.761], ["O", "4e", 0.1236, 0.5704, 0.6272], ["O", "4e", 0.1461, 0.2435, 0.5806], ["O", "4e", 0.1541, 0.5076, 0.8455], ["O", "4e", 0.1622, 0.7396, 0.7878], ["O", "4e", 0.3001, 0.5939, 0.0671], ["O", "4e", 0.3653, 0.2293, 0.888], ["O", "4e", 0.3839, 0.5558, 0.3781], ["O", "4e", 0.4829, 0.0946, 0.7129], ["H", "4e", 0.0369, 0.2443, 0.6269], ["H", "4e", 0.2511, 0.5628, 0.9888], ["H", "4e", 0.2716, 0.1956, 0.6252], ["H", "4e", 0.3064, 0.6306, 0.3473], ["H", "4e", 0.3673, 0.5247, 0.1143], ["H", "4e", 0.4006, 0.188, 0.8236], ["H", "4e", 0.4005, 0.5098, 0.312], ["H", "4e", 0.484, 0.2096, 0.4106]], "relaxed_in": "r²SCAN", "before_relaxation": {"source": "a calculated one from the Materials Project", "space_group": "P2_1/c", "cell": {"a": 6.239, "b": 11.217, "c": 12.275, "beta": 104.94}, "sites": [["Na", "4e", 0.0241, 0.1795, 0.3876], ["Na", "4e", 0.2504, 0.0734, 0.003], ["Cr", "4e", 0.2366, 0.6003, 0.7603], ["O", "4e", 0.1234, 0.571, 0.6258], ["O", "4e", 0.1509, 0.2416, 0.5803], ["O", "4e", 0.1527, 0.5053, 0.8435], ["O", "4e", 0.1625, 0.7378, 0.7892], ["O", "4e", 0.2943, 0.5965, 0.067], ["O", "4e", 0.3683, 0.2281, 0.8874], ["O", "4e", 0.3842, 0.5563, 0.3818], ["O", "4e", 0.4826, 0.091, 0.7145], ["H", "4e", 0.039, 0.2424, 0.6246], ["H", "4e", 0.2477, 0.5643, 0.9895], ["H", "4e", 0.2733, 0.1915, 0.6241], ["H", "4e", 0.3064, 0.6291, 0.3473], ["H", "4e", 0.3603, 0.5285, 0.1159], ["H", "4e", 0.4055, 0.181, 0.8268], ["H", "4e", 0.4118, 0.5089, 0.319], ["H", "4e", 0.4845, 0.2099, 0.4065]]}}, "values": {"formation_energy_eV_per_atom": -1.424, "energy_above_hull_meV_per_atom": 0, "cohesive_energy_eV_per_atom": 3.9, "band_gap_eV": 3.53, "gap_is_direct": false, "least_direct_gap_eV": 3.55, "density_g_per_cm3": 1.96, "volume_Å3_per_atom": 10.44, "magnetic_order": "none", "dimensions_of_bonding": 3, "is_polar": false, "nearest_neighbours_Å": {"O–H": 0.97, "Cr–O": 1.63, "Na–O": 2.31}, "neighbours": {"Na1": "6 O (5 at 2.31 to 2.36 and 1 at 2.91 Å)", "Na2": "6 O at 2.34 to 2.45 Å [NaO₆ octahedron, angles 77 to 103°]", "Cr": "4 O (2 at 1.63, 1 at 1.65 and 1 at 1.67 Å) [CrO₄ tetrahedron]", "O1": "1 Cr at 1.63 Å and 3 Na (1 at 2.43, 1 at 2.45 and 1 at 2.91 Å)", "O2, O6 and O7": "2 H at 0.97 to 0.98 Å (104 to 106° apart) and 2 Na at 2.34 to 2.43 Å (Na–O–Na 85 to 95°)", "O3 and O4": "1 Cr at 1.63 to 1.65 Å and 1 Na at 2.31 to 2.33 Å", "O5": "2 H at 0.98 Å (106° apart) and 1 Na at 2.36 Å", "O8": "1 Cr at 1.67 Å", "H1, H2, H3, H5, H6, H7 and H8": "1 O at 0.97 to 0.98 Å, facing 1 O at 1.79 to 1.86 Å (O–H···O 167 to 178°)", "H4": "1 O at 0.98 Å, facing 1 O at 1.74 Å (O–H···O 178°)"}, "shortest_distances_of_other_pairs_Å": {"Na–Cr": 3.21, "Na–Na": 3.23}, "lowest_mixture_of_other_formulas": [{"formula": "Na4Cr2O8·3H2O", "space_group": "Fdd2", "share_of_atoms": 0.605, "formation_energy_eV_per_atom": -1.67, "structure_is_from": "the Materials Project"}, {"formula": "H2O", "space_group": "Cmc2_1", "share_of_atoms": 0.395, "formation_energy_eV_per_atom": -1.045, "structure_is_from": "the Materials Project"}], "energy_above_that_mixture_meV_per_atom": -1}, "measured": ["Measured: density 1.9 g/cm³ (monoclinic).", "Measured on Na2CrO4(H2O)4 (phase not stated): formation enthalpy -601.3 kcal/mol (298 K).", "Measured on Na2CrO4(H2O)4 (phase not stated): formation enthalpy -2529 kJ/mol (298 K)."], "notes_on_the_results": {"notes": ["Through its 6 O, Na1 shares a face with 1 Na, an edge with 1 Cr, and corners with 1 Na (Na–O–Na 136°) and 1 Cr. Through its 6 O, Na2 shares a face with 1 Na, edges with 2 Na, and corners with 1 Na (Na–O–Na 136°) and 2 Cr. Through its 4 O, Cr shares an edge with 1 Na, and corners with 3 Na.", "The relaxed crystal is itself among the listed phases, one from the Materials Project, and the Materials Project or the COD lists a sample in its space group.", "No moments survive from a start with parallel spins.", "The band gap is indirect, from Γ to the zone-boundary point k = (0.5, 0, 0). The least direct gap lies at a point near k = (0.45, 0, −0.11). Here k is in the reciprocal axes of the conventional cell."]}, "run_times": {"relaxation_and_ground_state": ["The learned potential PET-OMat, first guess at the structure, which DFT may not use (76 atoms): 13 s on 4 vCPUs (Intel Xeon).", "r²SCAN single point, 2 runs (76 atoms): 30 s (12 k-points, spin-polarised) and 30 s (54 k-points) on 16 vCPUs (Intel Xeon).", "r²SCAN relaxation (76 atoms, 12 k-points, 5 steps): 11 s on 16 vCPUs (AMD EPYC).", "r²SCAN single point with band energies, 3 runs (76 atoms, 12 k-points): from 13 s (bands at 11 k-points) to 45 s (bands at 63 k-points) on 16 vCPUs, summing to 81 s.", "Together these used 41 vCPU-minutes."]}}